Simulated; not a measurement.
{"formula": "ScHf5Fe6", "space_group": "Immm", "property": "relaxed structure and formation energy", "method": {"name": "r²SCAN", "program": "our DFT code", "known_error": "On alloys and other crystals with few anions or none in our tests, it missed measured formation enthalpies by 0.05 eV per atom and volumes by 1.5% on average. Its competing phases and elements may have used any of our builds. Put on one zero, their energies agreed within 0.13 meV per atom in nine of ten, but about one magnetic run in fifty ended in another state."}, "notes": ["A learned potential took the relaxation's first steps, and DFT finished it. No distortion of lower symmetry was looked for, except any that an order of spins or orbitals brings, so the crystal may be unstable against one.", "The values with spin–orbit coupling rest on a further run, with no atom moved. All the others leave it out. In our tests on six compounds, our DFT code and VASP differed by 0.01 eV per atom on average in the coupling's effect on the formation energy.", "The hull is built from a list of measured and predicted phases of these elements, in the same method. Most of those were relaxed by a learned potential and then loosely by DFT, which in a few left the potential's cell as it was.", "In our tests the cohesive energies of 22 transition metals missed by 0.4 eV per atom on average, and a compound carries its elements' errors in proportion.", "The states at the Fermi level are averaged over about 0.1 eV.", "A label such as Hf1 counts that element's sites, in the structure's order.", "The formation energy is relative to hcp Sc (ferromagnetic in r²SCAN, unlike the real metal; the moments lower that metal by about 40 meV per Sc atom), hcp Hf and ferromagnetic bcc Fe.", "Our list of phases has no other structure of this formula, so none was compared.", "r²SCAN puts the magnetic metals Cr, Fe and Co too low in energy beside many of their compounds, so one that has been made can seem unstable, most of all where that element is among its competing phases. In our tests, the formation energies of CoSb, Co₂P, Zr₂Co, HfCo₂, FeGe, FeSi and Cr₃Si lay about 0.1 to 0.2 eV per atom above measured ones, but those of Pt's alloys with Cr or Fe (CrPt₃, FePt, FePt₃ and Fe₃Pt) lay about as far below."], "structure": {"cell": {"a": 4.408, "b": 6.235, "c": 13.224}, "sites": [["Sc", "2a", 0, 0, 0], ["Hf", "2d", 0.5, 0, 0.5], ["Hf", "4i", 0, 0, 0.3331], ["Hf", "4j", 0.5, 0, 0.1647], ["Fe", "4h", 0, 0.2457, 0.5], ["Fe", "8l", 0, 0.2522, 0.1683]], "relaxed_in": "r²SCAN", "before_relaxation": {"source": "a calculated one from the Alexandria database", "space_group": "Immm", "cell": {"a": 4.427, "b": 6.256, "c": 13.267}, "sites": [["Sc", "2a", 0, 0, 0], ["Hf", "2d", 0.5, 0, 0.5], ["Hf", "4i", 0, 0, 0.333], ["Hf", "4j", 0.5, 0, 0.1647], ["Fe", "4h", 0, 0.2457, 0.5], ["Fe", "8l", 0, 0.2522, 0.1683]]}}, "values": {"formation_energy_eV_per_atom": -0.098, "energy_above_hull_meV_per_atom": 95, "cohesive_energy_eV_per_atom": 5.42, "band_gap_eV": 0.0, "states_at_fermi_level_per_eV_per_atom": 0.19, "unenhanced_sommerfeld_coefficient_mJ_per_K2_per_mol_of_atoms": 0.44, "density_g_per_cm3": 11.63, "volume_Å3_per_atom": 15.14, "magnetic_order": "none", "formation_energy_with_spin_orbit_eV_per_atom": -0.11, "band_gap_with_spin_orbit_eV": 0.0, "states_at_fermi_level_with_spin_orbit_per_eV_per_atom": 0.19, "dimensions_of_bonding": 3, "is_polar": false, "nearest_neighbours_Å": {"Hf–Fe": 2.68, "Sc–Fe": 2.72}, "neighbours": {"Sc": "8 Fe at 2.72 Å and 6 Hf (4 at 3.10 and 2 at 3.12 Å)", "Hf1": "8 Fe (4 at 2.68 and 4 at 2.71 Å), 2 Sc at 3.12 Å and 4 Hf at 3.12 Å", "Hf2": "8 Fe at 2.69 Å and 6 Hf (4 at 3.12 and 2 at 3.13 Å)", "Hf3": "8 Fe (2 at 2.69, 2 at 2.70 and 4 at 2.71 Å), 2 Sc at 3.10 Å and 4 Hf (2 at 3.12 and 2 at 3.13 Å)", "Fe1": "6 Hf (2 at 2.68 and 4 at 2.69 Å), 2 Sc at 2.72 Å and 6 Fe (1 at 3.06, 4 at 3.13 and 1 at 3.17 Å)", "Fe2": "7 Hf (3 at 2.69, 1 at 2.70 and 3 at 2.71 Å), 1 Sc at 2.72 Å and 6 Fe (3 at 3.09, 2 at 3.13 and 1 at 3.15 Å)"}, "lowest_mixture_of_other_formulas": [{"formula": "HfFe2", "space_group": "Fd-3m", "share_of_atoms": 0.75, "formation_energy_eV_per_atom": -0.256, "structure_is_from": "the Materials Project"}, {"formula": "ScHf5", "space_group": "P-62m", "share_of_atoms": 0.2, "formation_energy_eV_per_atom": -0.006, "structure_is_from": "the Materials Project"}, {"formula": "Sc", "share_of_atoms": 0.05}], "energy_above_that_mixture_meV_per_atom": 95}, "notes_on_the_results": {"notes": ["The relaxed crystal is itself among the listed phases, one from Alexandria.", "No lower state came from starting with parallel or opposed spins."]}, "run_times": {"relaxation_and_ground_state": ["The learned potential PET-OMat, first guess at the structure, which DFT may not use (12 atoms): 8 s on 4 vCPUs (AMD EPYC).", "Our DFT code, r²SCAN single point, 4 runs (12 atoms): from 19 s (243 k-points, light settings) to 36 s (480 k-points) on 4 vCPUs (AMD EPYC), summing to 1.7 min.", "Our DFT code, r²SCAN single point, 14 runs (spin-polarised, light settings): from 14 s (12 atoms, 243 k-points) to 52 s (24 atoms, 150 k-points) on 16 vCPUs (AMD EPYC), summing to 6.0 min.", "Our DFT code, r²SCAN relaxation, 5 runs (12 atoms, 192 k-points): from 9 s (5 steps) to 68 s (spin-polarised, 8 steps) on 16 vCPUs (AMD EPYC), summing to 4.1 min.", "Our DFT code, r²SCAN single point (12 atoms, 240 k-points, spin-polarised, light settings): 31 s on 16 vCPUs (AMD EPYC).", "Our DFT code, r²SCAN single point with band energies (12 atoms, 243 k-points, bands at 220 k-points): 17 s on 16 vCPUs (AMD EPYC).", "Our DFT code, r²SCAN single point with density of states (12 atoms, 135 k-points, 1,080-point k-mesh for the density of states): 11 s on 16 vCPUs (AMD EPYC).", "Our DFT code, r²SCAN+SOC single point with density of states (12 atoms, 135 k-points, 1,080-point k-mesh for the density of states): 71 s on 16 vCPUs (AMD EPYC).", "Together these used 3.4 vCPU-hours."]}}